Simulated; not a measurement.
{"formula": "ScZrPtGa", "space_group": "Amm2", "property": "electric field gradients and quadrupole couplings", "method": {"name": "r²SCAN", "program": "dft", "known_error": "These runs use's own PAW data, which differ from the ground state's."}, "notes": ["The gradients are for atoms at rest. Vzz is the tensor's principal value of largest size. A coupling is the size of eQVzz/h, for the isotope's tabulated quadrupole moment Q (Stone, IAEA, INDC(NDS)-0833, 2021).", "Spin–orbit coupling is left out, which can move the gradients at and beside Pt. In our tests it moved some heavy elements' by next to nothing, and Bi's in Bi₂Se₃ by over half.", "We haven't compared a gradient at Pt with measurement, so the known error doesn't cover it."], "caution": "Some of these results are doubtful; see the notes after them.", "values": {"sites": {"Sc": {"Vzz_1e21_V_per_m2": 1.6, "asymmetry": 0.49, "isotope": "45Sc", "quadrupole_coupling_size_MHz": 8.5, "highest_NQR_line_MHz": 1.78}, "Zr": {"Vzz_1e21_V_per_m2": 4.34, "asymmetry": 0.09, "isotope": "91Zr", "quadrupole_coupling_size_MHz": 18.5, "highest_NQR_line_MHz": 5.53}, "Pt": {"Vzz_1e21_V_per_m2": 28.1, "asymmetry": 0.38, "Vzz_axis": "along b"}, "Ga": {"Vzz_1e21_V_per_m2": 4.7, "asymmetry": 0.13, "isotope": "69Ga", "quadrupole_coupling_size_MHz": 19.4, "highest_NQR_line_MHz": 9.74}}}, "structure": {"cell": {"a": 4.198, "b": 3.51, "c": 10.34}, "sites": [["Sc", "2a", 0, 0, 0], ["Zr", "2b", 0.5, 0, 0.2906], ["Pt", "2b", 0.5, 0, 0.5584], ["Ga", "2a", 0, 0, 0.7245]], "relaxed_in": "r²SCAN", "starting_structure": "a calculated one from the Alexandria database"}, "ground_state": {"method": "r²SCAN", "program": "dft", "energy_above_hull_meV_per_atom": 66, "magnetic_order": "none"}, "notes_on_the_results": {"notes": ["By Löwdin's projections in the DFT code, Pt's d orbitals hold 8.93 electrons, and dxy + dx²−y² − (dxz + dyz)/2 − dz² is −0.11, with z along the axis of Vzz. These counts move charge from anions to cations, so they compare only between sites with like neighbours, and to about 0.03 electron. A positive imbalance makes Vzz more positive, but uneven p orbitals, which aren't counted, often outweigh it.", "The gradient at Pt is what is left of large parts that cancel.", "At Sc, Zr and Ga, a coarser mesh of k-points may change the gradient by up to a quarter, or by 0.04 × 10²¹ V/m² where it is small."]}, "run_times": {"this_property": ["r²SCAN single point with electric field gradients (4 atoms, 13,068 k-points): 92 s on 16 vCPUs (Intel Xeon).", "r²SCAN single point with electric field gradients on a coarser k-mesh as a check (4 atoms, 4,992 k-points): 48 s on 4 vCPUs (Intel Xeon).", "r²SCAN single point (4 atoms, 3,000 k-points): 67 s on 4 vCPUs (AMD EPYC).", "Together these used 32 vCPU-minutes."]}}